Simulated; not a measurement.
{"formula": "MgCu2", "space_group": "Fd-3m", "property": "relaxed structure and ground state", "method": {"name": "B3LYP", "program": "dft", "in_general": "The crystal is relaxed with density functional theory in a plane-wave PAW code, using B3LYP, a hybrid functional that was fitted to molecules, with a fifth of exact exchange, with spin. DFT starts from a learned potential's guess (PET-MAD or PET-OMat) where that lies near the starting structure, and from the starting structure too where the guess goes far. A few collinear magnetic orders are tried wherever a moment survives, and the relaxation keeps the starting symmetry unless such an order lowers it. All this is at 0 K, for perfectly ordered crystals, without zero-point energy, spin–orbit coupling, a Hubbard U or long-range dispersion forces. Here r²SCAN relaxes each crystal first and searches its magnetic orders. B3LYP then relaxes it again on a coarser k-mesh, and its energy is corrected to the usual mesh by the change that r²SCAN shows between the two. In HSE06, where we tested it, that leaves an error of about 2 meV per atom in an insulator, and up to 20 in a metal. Where both functionals give a crystal no moments and a gap of over 0.15 eV, and r²SCAN shows that the coarser mesh displaces its structure, that is corrected in the same way."}, "notes": ["B3LYP began from r²SCAN's result, and ran on a coarser k-mesh. Its energy is corrected to the usual mesh by the change that r²SCAN shows between the two, which in a metal leaves it uncertain by 5 to 20 meV per atom."], "structure": {"origin_choice": 2, "cell": {"a": 7.133}, "sites": [["Mg", "8a", 0.125, 0.125, 0.125], ["Cu", "16d", 0.5, 0.5, 0.5]], "relaxed_in": "B3LYP", "starting_structure": "a measured one from the Crystallography Open Database", "before_relaxation": {"space_group": "Fd-3m", "origin_choice": 2, "cell": {"a": 7.021}, "sites": [["Mg", "8a", 0.125, 0.125, 0.125], ["Cu", "16d", 0.5, 0.5, 0.5]]}}, "values": {"volume_Å3_per_atom": 15.12, "density_g_per_cm3": 5.54, "formation_energy_eV_per_atom": -0.181, "band_gap_eV": 0.0, "magnetic_order": "none"}, "measured": ["Measured at an unlisted temperature: a = 7.021 Å (Zeitschrift für Metallkunde 43, 396, 1952; COD 1524810). The relaxed volume is 4.9% larger."], "notes_on_the_results": {"notes": ["Relaxed MgCu₂: space group Fd-3m, 6 atoms in the primitive cell, 15.12 Å³ per atom, 5.54 g/cm³", "Neighbours: Mg has 12 Cu at 2.96 Å and 4 Mg at 3.09 Å. Cu has 6 Cu at 2.52 Å and 6 Mg at 2.96 Å [icosahedron].", "Formation energy: −0.181 eV per atom, from hcp Mg (space group P6_3/mmc) and fcc Cu (space group Fm-3m).", "Magnetism: no moments. No lower state with moments came from a search in r²SCAN.", "r²SCAN had relaxed the crystal to 14.03 Å³ per atom.", "Band gap (B3LYP): none, so it is a metal."]}, "run_times": {"this_calculation": ["r²SCAN single point, 7 runs (6 atoms): from 2 s (7×7×7 k-mesh, light settings) to 11 s (7×7×7 k-mesh, spin-polarised, light settings) on 4 vCPUs, summing to 44 s.", "r²SCAN relaxation (6 atoms, 432 k-points, 3 steps): 13 s on 4 vCPUs (Intel Xeon Platinum 8488C).", "B3LYP relaxation (6 atoms, 5×5×5 k-mesh, 5 steps): 1.7 min on 16 vCPUs (AMD EPYC).", "Together these used 32 vCPU-minutes."]}}